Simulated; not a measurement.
{"formula": "BaNiSn3", "space_group": "Pmn2_1", "property": "Mössbauer parameters", "of": {"nucleus": "119Sn"}, "method": {"name": "r²SCAN", "program": "dft", "known_error": "In our tests its isomer shifts missed 27 measured ones by 0.12 mm/s on average, and its splittings were typically a quarter off, and too large for tin(II)."}, "notes": ["The parameters are for atoms at rest. Velocities are for the γ ray of 23.87 keV. The splitting has the sign of eQVzz, for the excited level's tabulated quadrupole moment Q of −132 mb (Stone, IAEA, INDC(NDS)-0833, 2021). A site's number counts its element's sites in the structure's order.", "The isomer shift is against CaSnO₃ or SnO₂, from the density at the nucleus by a straight line that is fitted to the measured shifts of 27 sites. How well it ranks similar crystals hasn't been tested.", "Spin–orbit coupling is left out, which can move the gradients at and beside Sn. In our tests it moved some heavy elements' by next to nothing, and Bi's in Bi₂Se₃ by over half.", "Where the asymmetry is near 1, the signs and Vzz's axis say little.", "The remaining notes are on the crystal's structure and ground state.", "Another structure of this formula, one from the Materials Project in space group I4mm, lies 86 meV per atom below the crystal."], "structure": {"cell": {"a": 6.726, "b": 6.599, "c": 6.138}, "sites": [["Ba", "2a", 0, 0.1262, 0], ["Ni", "2a", 0, 0.5902, 0.2501], ["Sn", "2a", 0, 0.8145, 0.5686], ["Sn", "4b", 0.2441, 0.3592, 0.4538]], "relaxed_in": "r²SCAN", "starting_structure": "a calculated one from the Alexandria database"}, "values": {"sites": {"Sn1": {"isomer_shift_mm_per_s": 2.4, "quadrupole_splitting_mm_per_s": 1.8, "Vzz_1e21_V_per_m2": -21.2, "asymmetry": 0.4, "Vzz_axis": "at 14° to its shortest bond (to Ni)"}, "Sn2": {"isomer_shift_mm_per_s": 2.21, "quadrupole_splitting_mm_per_s": 1.89, "Vzz_1e21_V_per_m2": -20.6, "asymmetry": 0.83, "Vzz_axis": "at 19° to its shortest bond (to Ni)"}}, "mean_isomer_shift_mm_per_s": 2.27}, "ground_state": {"method": "r²SCAN", "program": "dft", "energy_above_hull_meV_per_atom": 96, "magnetic_order": "none"}, "notes_on_the_results": {"notes": ["By Löwdin's projections, Sn1's valence shell holds 1.50 s and 2.62 p electrons, of which the p orbital along the axis of Vzz holds 1.00 electrons, and the two across it 0.81 each on average; Sn2's valence shell holds 1.51 s and 2.63 p electrons, of which the p orbital along the axis of Vzz holds 1.01 electrons, and the two across it 0.81 each on average. These counts move charge from anions to cations, so they compare only between sites with like neighbours, and to about 0.03 electron. In our tests an imbalance of under 0.2 electron followed the gradient poorly. In a few test crystals an s electron was worth about +3.6 mm/s of shift, and a p electron −0.4."]}, "run_times": {"this_property": ["r²SCAN single point with electric field gradients, 2 runs (10 atoms): 36 s (686 k-points) and 1.9 min (1,440 k-points) on 16 vCPUs (Intel Xeon).", "r²SCAN single point (10 atoms, 336 k-points): 1.7 min on 4 vCPUs (Intel Xeon).", "Together these used 47 vCPU-minutes."]}}